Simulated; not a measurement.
{"formula": "Sr2Cu2SbAs", "space_group": "P-6m2", "property": "band gap", "method": {"name": "HSE06, without phonons or spin–orbit coupling, but for the values that name the coupling", "program": "dft", "known_error": "In our tests on 80 compounds of Cu or Ag, HSE06 missed the measured gap by 0.35 eV on average, and was usually too narrow."}, "notes": ["HSE06's band edges were sought on its k-mesh, at points where the ground state's bands lie at or near their edges, and where its own levels pointed to a narrower gap. So a place that symmetry doesn't fix is usually taken from those bands, and is only rough.", "The change that spin–orbit coupling makes to the gap is from HSE06 made self-consistent with it.", "Coordinates of k are in the reciprocal axes of the conventional cell."], "caution": "The crystal's structure or ground state is in some doubt; see the notes after the results.", "values": {"band_gap_eV": 0.35, "gap_type": "indirect", "valence_top_at": "Γ", "conduction_bottom_at": "near k = (0.5, 0, 0.18)", "least_direct_gap_eV": 0.49, "least_direct_gap_at": "Γ", "band_gap_with_spin_orbit_eV": 0.2, "least_direct_gap_with_spin_orbit_eV": 0.34}, "structure": {"cell": {"a": 4.387, "c": 8.731}, "sites": [["Sr", "2g", 0, 0, 0.2403], ["Cu", "1c", "1/3", "2/3", 0], ["Cu", "1f", "2/3", "1/3", 0.5], ["Sb", "1d", "1/3", "2/3", 0.5], ["As", "1e", "2/3", "1/3", 0]], "relaxed_in": "r²SCAN", "starting_structure": "a calculated one from the Open Quantum Materials Database"}, "ground_state": {"method": "r²SCAN", "program": "dft", "energy_above_hull_meV_per_atom": 21, "band_gap_eV": 0.0, "band_gap_with_spin_orbit_eV": 0.0, "magnetic_order": "none"}, "notes_on_the_results": {"notes": ["The remaining notes are on the crystal's structure and ground state.", "The ground state's bands, in r²SCAN, touch or overlap only slightly, and that functional can close a real gap.", "Spin–orbit coupling takes the ground state's density of states at the Fermi level from 0.04 to 0.09 per eV per atom."]}, "run_times": {"this_property": ["HSE06 single point with band energies, 2 runs (6 atoms, 108 k-points): 24 s (bands at 5 k-points) and 28 s (bands at 3 k-points) on 16 vCPUs (AMD EPYC).", "HSE06+SOC single point with band energies, 3 runs (6 atoms, 108 k-points): from 2.1 min (bands at 1 k-point) to 2.6 min (bands at 3 k-points) on 16 vCPUs (AMD EPYC), summing to 7.2 min.", "Together these used 2.1 vCPU-hours."]}}